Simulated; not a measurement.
{"formula": "CaMn6Ge6", "space_group": "Immm", "property": "relaxed structure and formation energy", "method": {"name": "r²SCAN", "program": "dft", "known_error": "On magnetic metals in our tests, it missed measured formation enthalpies by 0.08 eV per atom and volumes by 2% on average. Its competing phases and elements may have used any of our builds. Put on one zero, their energies agreed within 0.13 meV per atom in nine of ten, but about one magnetic run in fifty ended in another state."}, "notes": ["A learned potential took the relaxation's first steps, and DFT finished it. No distortion of lower symmetry was looked for, except any that an order of spins or orbitals brings, so the crystal may be unstable against one.", "The hull is built from a list of measured and predicted phases of these elements, in the same method. Most of those were relaxed by a learned potential and then loosely by DFT, which in a few left the potential's cell as it was.", "In our tests the cohesive energies of 22 transition metals missed by 0.4 eV per atom on average, and a compound carries its elements' errors in proportion.", "The states at the Fermi level are averaged over about 0.1 eV.", "A label such as Mn1 counts that element's sites, in the structure's order.", "The formation energy is relative to fcc Ca, antiferromagnetic δ-Mn (lower in r²SCAN than its usual form) and diamond Ge.", "r²SCAN can give a metal moments that are too large, or that the real one lacks, and can choose the wrong order.", "r²SCAN's large moments on Mn made several metals' volumes over 5% too large in our tests."], "caution": "Some of these results are doubtful; see the notes after them.", "values": {"formation_energy_eV_per_atom": -0.222, "energy_above_hull_meV_per_atom": 72, "cohesive_energy_eV_per_atom": 3.66, "band_gap_eV": 0.0, "states_at_fermi_level_per_eV_per_atom": 0.41, "unenhanced_sommerfeld_coefficient_mJ_per_K2_per_mol_of_atoms": 0.97, "density_g_per_cm3": 6.5, "volume_Å3_per_atom": 15.83, "magnetic_order": "antiferromagnetic", "kind_of_order_is_decided_in_this_method": true, "net_moment_μB_per_formula_unit": 0.0, "dimensions_of_bonding": 3, "is_polar": false, "nearest_neighbours_Å": {"Ge–Ge": 2.48, "Mn–Ge": 2.53, "Ca–Ge": 2.82}, "neighbours": {"Ca": "8 Ge (2 at 2.82, 2 at 3.05 and 4 at 3.11 Å)", "Mn1": "6 Ge (2 at 2.53, 2 at 2.59 and 2 at 2.81 Å) and 4 Mn at 2.70 Å", "Mn2": "6 Ge (2 at 2.55, 2 at 2.58 and 2 at 2.81 Å) and 4 Mn (2 at 2.70 and 2 at 2.72 Å)", "Ge1": "1 Ge at 2.48 Å, 6 Mn at 2.81 Å and 1 Ca at 2.82 Å", "Ge2": "6 Mn (2 at 2.53 and 4 at 2.55 Å) and 1 Ca at 3.05 Å", "Ge3": "6 Mn (4 at 2.58 and 2 at 2.59 Å), 3 Ge (1 at 3.02 and 2 at 3.13 Å) and 2 Ca at 3.11 Å"}, "shortest_distances_of_other_pairs_Å": {"Ca–Mn": 3.38}, "lowest_mixture_of_other_formulas": [{"formula": "Mn5Ge3", "space_group": "P6_3/mcm", "share_of_atoms": 0.492, "formation_energy_eV_per_atom": -0.193, "structure_is_from": "the Materials Project"}, {"formula": "CaMn2Ge2", "space_group": "I4/mmm", "share_of_atoms": 0.385, "formation_energy_eV_per_atom": -0.516, "structure_is_from": "the Materials Project"}, {"formula": "Ge", "share_of_atoms": 0.123}], "energy_above_that_mixture_meV_per_atom": 72}, "structure": {"cell": {"a": 5.444, "b": 8.109, "c": 9.323}, "sites": [["Ca", "2a", 0, 0, 0], ["Mn", "4h", 0, 0.2407, 0.5], ["Mn", "8k", 0.25, 0.25, 0.25], ["Ge", "4g", 0, 0.3473, 0], ["Ge", "4i", 0, 0, 0.3271], ["Ge", "4j", 0.5, 0, 0.1619]], "relaxed_in": "r²SCAN", "before_relaxation": {"source": "a calculated one from the Alexandria database", "space_group": "Immm", "cell": {"a": 5.189, "b": 8.123, "c": 8.981}, "sites": [["Ca", "2a", 0, 0, 0], ["Mn", "4h", 0, 0.2469, 0.5], ["Mn", "8k", 0.25, 0.25, 0.25], ["Ge", "4g", 0, 0.3433, 0], ["Ge", "4i", 0, 0, 0.335], ["Ge", "4j", 0.5, 0, 0.1683]]}}, "notes_on_the_results": {"notes": ["Another structure of this formula, one built by analogy with a form of MgMn₆Ge₆, in space group P6/mmm, lies 16 meV per atom above the crystal.", "The relaxed crystal is itself among the listed phases, one from Alexandria.", "In its magnetic order, a distortion shifts atoms by up to 0.04 Å, which is averaged out in the structure that is given."]}, "run_times": {"relaxation_and_ground_state": ["The learned potential PET-OMat, first guess at the structure, which DFT may not use (13 atoms): 7 s on 4 vCPUs (Intel Xeon).", "r²SCAN single point, 7 runs (13 atoms): from 11 s (45 k-points, spin-polarised) to 28 s (160 k-points, spin-polarised, light settings) on 4 vCPUs, summing to 2.4 min.", "r²SCAN single point, 23 runs (spin-polarised): from 7 s (13 atoms, 192 k-points, light settings) to 57 s (26 atoms, 224 k-points) on 16 vCPUs, summing to 6.7 min.", "r²SCAN relaxation, 6 runs (spin-polarised): from 12 s (13 atoms, 180 k-points, 3 steps) to 55 s (26 atoms, 108 k-points, 8 steps) on 16 vCPUs, summing to 2.8 min.", "r²SCAN single point with band energies (26 atoms, 224 k-points, bands at 120 k-points, spin-polarised): 2.7 min on 16 vCPUs (Intel Xeon).", "Together these used 3.4 vCPU-hours."]}}